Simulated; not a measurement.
{"formula": "NaBaP3O6N3H3", "space_group": "C2/m", "property": "lattice thermal conductivity", "of": {"temperature_K": 300}, "method": {"name": "the phonons' Boltzmann equation with three-phonon, four-phonon and isotope scattering, and wave-like tunnelling between branches, on forces from r²SCAN", "program": "The DFT code, phono3py 4.13 and FourPhonon 1.3, with our own scripts for the force constants", "known_error": "In our tests near 300 K, some in PBEsol, crystals that were too anharmonic for this method or had imaginary modes came out at 0.3 to 4 times the measured value."}, "notes": ["An element's sites are numbered in the order in which the structure lists them.", "Wavevectors q are in the reciprocal axes of the conventional cell.", "The remaining notes are on the crystal's structure and ground state.", "The gap in r²SCAN is typically 20 to 30% too narrow, by our tests."], "caution": "Some of these results are doubtful; see the notes after them.", "values": {"conductivity_W_per_m_K": null}, "structure": {"cell": {"a": 10.831, "b": 10.33, "c": 7.923, "beta": 115.48}, "sites": [["Na", "4g", 0, 0.1787, 0], ["Ba", "4i", 0.4311, 0, 0.1933], ["P", "4i", 0.1994, 0, 0.4152], ["P", "8j", 0.2061, 0.1427, 0.7409], ["O", "4i", 0.1084, 0, 0.208], ["O", "4i", 0.3512, 0, 0.4741], ["O", "8j", 0.1176, 0.2436, 0.7701], ["O", "8j", 0.1403, 0.3492, 0.1584], ["N", "4i", 0.166, 0, 0.8108], ["N", "8j", 0.1595, 0.1284, 0.5111], ["H", "4i", 0.0669, 0, 0.7951], ["H", "8j", 0.0787, 0.1831, 0.4251]], "relaxed_in": "r²SCAN", "starting_structure": "a measured one from the Crystallography Open Database"}, "ground_state": {"method": "r²SCAN", "program": "dft", "energy_above_hull_meV_per_atom": 0, "magnetic_order": "none"}, "notes_on_the_results": {"notes": ["The conductivity isn't settled, since at 300 K the calculated widths of its phonons are on average 54.0% of their frequencies, counting none as over 100%, and we trust this perturbation theory only up to 8%. Without four-phonon scattering, whose calculated rates are unsure once they are so high, the mean width would be 13.5%. The fitted force constants give no imaginary phonon.", "The solution itself came to 0.91 W/(m K), as a mean over directions. That and the figures below may be far off, and count as no values. In our tests, crystals that were too anharmonic mostly came out at 0.4 to 0.9 times their measured conductivities, but CuI at 4 times. The force constants were fitted to the forces in 70 randomly displaced supercells, with Born charges found by perturbation theory with r²SCAN.", "By direction, the solution came to 0.97 W/(m K) along a, 0.89 along b and 0.78 along c, and its principal values are 0.77, 0.89 and 1.06. The lowest lies 9° from c.", "The heat capacity is 2.04 MJ/(m³ K). In displacements as large as classical thermal motion's, the cubic forces are 14% of the harmonic ones. The strongest bonds set that figure, which says little of a loosely held atom. Over all the modes, most of which carry little heat, the phonons' widths are on average 54.0% of their frequencies, and would be 13.5% without four-phonon scattering. Four-phonon collisions make 65% of the scattering of those that carry the heat.", "Half of the heat is carried by phonons below 52 cm⁻¹, and nine tenths below 170, in a spectrum that reaches 3449 and whose widest gap runs from 1358 to 3289. Half is carried by free paths of over 1.7 nm, in modes that hold 0.61% of the heat capacity. Half is carried by phonons that are faster than 2.6 km/s, and half by those that live longer than 0.62 ps. These medians follow whichever modes still carry the heat, so more scattering can raise them.", "By frequency, in steps of 100 cm⁻¹ from zero, the shares of the heat are 79, 12, 3, 0, 0 and 0%, with 5% above 600. By branch, counted from the lowest at each wavevector, the first 6 carry 17, 28, 9, 18, 1 and 1%, and the other 96 together 26%.", "These are the 8 modes with the largest shares of the heat on this mesh of 150 wavevectors, each with its number of equivalent wavevectors, its frequency, speed and lifetime, and their joint share: branch 2 at q = (1/3, 0, −1/5), ×2, 36 cm⁻¹, 3.0 km/s, 3.2 ps, 6.8%; branch 2 at q = (1/3, 1/5, −1/5), ×4, 38 cm⁻¹, 2.8 km/s, 1.6 ps, 4.6%; branch 4 at q = (0, 2/5, 0), ×2, 67 cm⁻¹, 4.2 km/s, 2.0 ps, 4.4%; branch 2 at q = (0, 0, 1/5), ×2, 28 cm⁻¹, 3.0 km/s, 2.3 ps, 4.4%; branch 3 at q = (0, 1/5, 0), ×2, 36 cm⁻¹, 5.3 km/s, 1.2 ps, 4.3%; branch 4 at q = (1/3, 0, 0), ×2, 59 cm⁻¹, 4.3 km/s, 0.94 ps, 4.0%; branch 1 at q = (0, 1/5, 1/5), ×4, 30 cm⁻¹, 2.8 km/s, 1.2 ps, 3.3%; branch 2 at q = (0, 1/5, 0), ×2, 16 cm⁻¹, 2.6 km/s, 2.8 ps, 2.4%. The modes nearest Γ also stand for the longer waves that the mesh misses, so their shares, and those of the lowest frequencies, depend on the mesh. The four-phonon rates are sampled at random, so the lifetime and share of a mode that is scattered mostly that way can be far off.", "It would be 43% higher without four-phonon scattering, the same with one isotope of each element, and the same by relaxation times. Tunnelling between modes gives 86% of it, or 0.78 W/(m K), which is left out of the shares of the heat above. Our own correction for the longest sound waves, which phono3py's mesh samples poorly, gives 3% of the conductivity. In grains of 100 nm, whose walls scatter every phonon, it is 0.90 W/(m K), or 99% as much. That includes 0.78 W/(m K) of tunnelling, which was calculated again with the walls' scattering added to the modes' widths. Of the heat in those grains, tunnelling aside, half is carried below 53 cm⁻¹ and nine tenths below 174, and the lowest three branches carry 53%. With tunnelling, the conductivity within such a grain is 0.96 W/(m K) along a, 0.88 along b and 0.77 along c. Tunnelling isn't calculated again for the mean values without four-phonon scattering and with one isotope of each element, but is held at 0.78 W/(m K).", "By the fitted force constants, the lowest optical mode at Γ is 40 cm⁻¹, with 40% of its kinetic energy on O (21% on O3 and 13% on O2), 32% on Na and 17% on P; and the lowest mode of the waves that double the cell, at q = (0, 0, 1/2), is 39 cm⁻¹, with 41% of its kinetic energy on O (23% on O3), 26% on Ba and 20% on P (16% on P2). Under 40 cm⁻¹ the fit can be off by tens of cm⁻¹, and can hide a weak instability. A mode can be low because its atoms are heavy, so these shares needn't show which atom is held most loosely.", "At 300 K its phonons are strongly damped. Heat then also shifts their frequencies, which is left out, and can change the value by a third or more. The widths and the four-phonon share may be too high, and the conductivity too low, since the crystal has stiff bonds, with phonons up to 3449 cm⁻¹, and where such bonds swing, as in a molecular ion, this method can overstate four-phonon scattering. Hydrogen's zero-point motion is large, and its effect on the force constants is left out. In our test, r²SCAN gave LiH 1.5 times its measured conductivity, and NaH 3 times a pressed pellet's.", "A separate calculation of its harmonic spectrum, by frozen waves, found no imaginary mode at its own wavevectors."]}, "run_times": {"this_property": ["Drawing of randomly displaced supercells: 3 s on 4 vCPUs (AMD EPYC).", "r²SCAN single point, 74 runs: from 7 s (102 atoms, 2 k-points) to 27 s (170 atoms, 4 k-points) on 16 vCPUs (AMD EPYC), summing to 18 min.", "r²SCAN DFPT permittivity and Born charges with their ground state (34 atoms, 3×3×3 k-mesh, further k-points of its own for the field's response): 24 s on 16 vCPUs (AMD EPYC).", "phono3py and FourPhonon, phonon Boltzmann transport with three-phonon scattering and randomly sampled four-phonon processes, after a fit of force constants to given forces (34 atoms, 150 three-phonon q-points): 12 min on 16 vCPUs (AMD EPYC).", "Together these used 8.1 vCPU-hours."]}}